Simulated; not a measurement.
{"formula": "HfV4W", "space_group": "F-43m", "property": "orbital make-up of the electronic states", "method": {"name": "r²SCAN, with Löwdin's projections of the states", "program": "our DFT code", "known_error": "In our tests on 61 crystals, our DFT code and VASP agreed within 0.05 eV on a centre and 1 point on a share nine times in ten, but another choice of orbitals often changes a share by 10 to 60% of itself, and typically moves a centre by 0.1 eV, or by 0.3 for an early metal's d and 0.7 for a metal's p."}, "notes": ["Our DFT code projects the states on free atoms' orbitals, made orthogonal by Löwdin's method, and our own script averages over energy, so counts and shares are approximate.", "A shell's centre is the mean energy of the middle 80% of its filled states, over all its element's atoms, and its marks are the means around their 10% and 90% points. Its count includes its share of the bonds, so a formally empty shell has one too.", "Energies are from the Fermi level, and states are counted down to −17 eV. A shell may have gaps between its marks, so its centre is a mean and needn't be a level. Weight in a distant band can pull a mark far out, and the centre too.", "Densities of states are of both spins, and are converged to about 5%, except beside narrow peaks and in dips. Those at the Fermi level are averaged over about 0.1 eV, so beside a steep edge they take in its tail.", "The rest of the states lies in shells that aren't named, such as most elements' outer s, or in no orbital, as between the atoms. Most metals' empty p shells aren't projected on, so their neighbours' counts and shares take in part of that weight.", "These states are calculated without spin–orbit coupling, which would split Hf 5d and W 5d."], "caution": "The crystal's structure or ground state is in some doubt; see the notes after the results.", "values": {"filled_shells": {"Hf 5d": {"electrons_per_atom": 3.1, "centre_eV": -1.4, "lower_mark_eV": -3.4, "upper_mark_eV": -0.2}, "V 3d": {"electrons_per_atom": 4.0, "centre_eV": -1.14, "lower_mark_eV": -3.0, "upper_mark_eV": -0.2}, "W 5d": {"electrons_per_atom": 5.0, "centre_eV": -1.46, "lower_mark_eV": -3.1, "upper_mark_eV": -0.4}}, "states_at_the_fermi_level_per_eV_per_atom": 1.7, "mean_states_per_eV_per_atom_in_ranges_from_the_fermi_level": {"−1.5 to 0 eV": 1.95, "−0.3 to 0 eV": 2.17, "0 to 0.3 eV": 0.65, "0 to 1.5 eV": 0.57}, "shares_at_the_fermi_level_percent": {"V 3d": 61, "Hf 5d": 11, "W 5d": 10, "the rest": 18}, "states_at_the_fermi_level_per_eV_per_atom_of_its_element": {"Hf 5d": 1.14, "V 3d": 1.55, "W 5d": 0.99}}, "structure": {"cell": {"a": 7.113}, "sites": [["Hf", "4a", 0, 0, 0], ["V", "16e", 0.6254, 0.6254, 0.6254], ["W", "4c", 0.25, 0.25, 0.25]], "relaxed_in": "r²SCAN", "starting_structure": "a calculated one from the Alexandria database"}, "ground_state": {"method": "r²SCAN", "program": "our DFT code", "energy_above_hull_meV_per_atom": 26, "magnetic_order": "ferromagnetic", "kind_of_order_is_decided_in_this_method": false}, "notes_on_the_results": {"notes": ["Within 1.5 eV of the Fermi level the density of states, per eV and atom and averaged over about 0.1 eV, is highest (2.80) at −0.65 eV. It stays above half of that from −0.97 to +0.03 eV. Within 1.5 eV of the Fermi level it is lowest (0.20) at +0.35 eV.", "The remaining notes are on the crystal's structure and ground state.", "DFT often gives a metal weak moments that the real one lacks, so this one's may not be real."]}, "run_times": {"this_property": ["Our DFT code, r²SCAN single point with density of states, 2 runs (6 atoms, 9×9×9 k-mesh, 16×16×16 k-mesh for the density of states, spin-polarised): 1.8 to 2.1 min each on 4 vCPUs (AMD EPYC).", "Our DFT code, r²SCAN single point with density of states (6 atoms, 13×13×13 k-mesh, 16×16×16 k-mesh for the density of states, spin-polarised): 48 s on 16 vCPUs (AMD EPYC).", "Together these used 29 vCPU-minutes."]}}